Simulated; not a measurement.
{"material": "Cr₃Ga on Si(110)", "family": "metallic compounds on silicon and germanium", "design": {"semiconductor": "Si", "face": "(110)", "contact": "Cr3Ga"}, "name": "Cr₃Ga on Si(110)", "semiconductor": "Si", "semiconductor_face": "(110)", "contact": "Cr3Ga", "contact_structure": "relaxed from COD 1524415", "contact_space_group": "Pm-3n", "spin": "none, so any magnetic order is left out", "terminating_element": null, "segregated_element": null, "method": "Periodic cells of alternating semiconductor and contact, each with two interfaces and its own orientation of the contact, which takes the strain. The learned potential PET-MAD chose each cell's endings and arrangement. Our DFT code then relaxed all but the semiconductor's middle in r²SCAN (PAW, 480 eV). A barrier joins r²SCAN's Fermi level to the bulk's HSE06 band edges through the electrostatic potential in that middle, with spin–orbit coupling in the valence edge. It and the interface energy are means of the cell's two interfaces. The interface energy is against the bulk semiconductor and the strained contact, whose strain energy is the learned potential's, at the chemical potentials given, which are in the middle of any range that is left free, and against the pure element for any added atoms. That with no reservoir has each cell at the potentials that favour it least, of those that the two crystals allow. A relaxation has settled once its forces are under 0.12 eV/Å and the next step promises under 0.03 eV, or once they are under 0.35 eV/Å and two steps have gained under 0.03 eV.", "check_against_measurements": {"summary": "This method failed its comparison with measurements on such contacts. Against published barriers of 12 compound contacts on Si and Ge, half of them sputtered nitrides and most with one reading, it was 0.30 eV off (root mean square). The difference between two contacts was 0.36 eV off, which is worse than the 0.26 eV of predicting none, and had the right sign in only 7 of 18 pairs that differ by 0.2 eV or more. Three of the nitrides, including the worst miss, had an amorphous layer at the interface, which the calculation lacks, but it fails without them too. SiGe and interface energies are unchecked. So these values are this method's, and aren't known to be a real contact's.", "properties": {}}, "notes": ["every interface is clean and at 0 K; the search lets the outer 3 to 4 Å of each crystal mix, which for a reactive metal can take up most or all of the contact, as that may be only 11 Å thick", "the search is short and can miss the lowest arrangement, and the barriers have no image lowering or band bending", "the k-mesh is shifted to leave out the zone's centre, so states at a band's very edge aren't sampled; a negative barrier means that the Fermi level lies in the band, and its size is rough", "VASP supplied the band edges' small steps from the k-mesh to the true extrema, and the spin–orbit shift"], "caution": "Some of these results are doubtful; see the notes after them.", "electron_barrier_eV": 0.57, "hole_barrier_eV": 0.55, "hse06_band_gap_eV": 1.12, "interface_energy_J_per_m2": 1.05, "interface_energy_with_no_reservoir_J_per_m2": 1.11, "values_are": "means over the cells", "cells_without_a_result": 0, "barrier_standard_error_eV": 0.1, "barrier_standard_error_is": "from the 0.14 eV by which such a contact's cells usually scatter", "chemical_potentials_against_the_elements_eV": {"Si": 0.0, "Cr": -0.03, "Ga": -0.1}, "cells": [{"contact_face": "(110)", "contact_strains_percent": [-2.5, -2.5], "area_angstrom2": 83.7, "formula": "Cr74Ga18Si104", "electron_barrier_eV": 0.59, "hole_barrier_eV": 0.53, "interface_energy_J_per_m2": 1.14, "k_mesh": [4, 4, 1], "largest_force_eV_per_angstrom": 0.115, "relaxation_settled": true, "thickest_mixed_layer_angstrom": 1.1, "contact_atoms": 92, "contact_atoms_over_3.6_angstrom_from_the_semiconductors": 54, "structure_from_the_learned_potential": {"lattice_angstrom": [[7.693, 0.0, 0.0], [0.0, 10.879, 0.0], [2.248, -4.272, 35.789]], "species": ["Cr", "Cr", "Cr", "Cr", "Cr", "Cr", "Ga", "Ga", "Ga", "Ga", "Ga", "Ga", "Cr", "Cr", "Cr", "Cr", "Cr", "Cr", "Cr", "Cr", "Cr", "Cr", "Cr", "Cr", "Cr", "Cr", "Cr", "Cr", "Cr", "Cr", "Si", "Si", "Si", "Si", "Si", "Si", "Si", "Si", "Si", "Cr", "Si", "Si", "Si", "Si", "Si", "Si", "Si", "Si", "Si", "Si", "Si", "Si", "Si", "Si", "Si", "Si", "Si", "Si", "Si", "Si", "Si", "Si", "Si", "Si", "Si", "Si", "Si", "Si", "Si", "Si", "Si", "Si", "Si", "Si", "Si", "Si", "Si", "Si", "Si", "Si", "Si", "Si", "Si", "Si", "Si", "Si", "Si", "Si", "Si", "Si", "Si", "Si", "Si", "Si", "Si", "Si", "Si", "Si", "Si", "Si", "Si", "Si", "Si", "Si", "Si", "Si", "Si", "Si", "Si", "Si", "Si", "Si", "Si", "Si", "Si", "Si", "Si", "Si", "Si", "Si", "Si", "Si", "Si", "Si", "Si", "Si", "Si", "Si", "Cr", "Si", "Si", "Si", "Si", "Si", "Si", "Si", "Cr", "Cr", "Cr", "Cr", "Cr", "Cr", "Cr", "Cr", "Cr", "Cr", "Cr", "Cr", "Cr", "Cr", "Cr", "Cr", "Cr", "Cr", "Ga", "Ga", "Ga", "Ga", "Ga", "Ga", "Cr", "Cr", "Cr", "Cr", "Cr", "Cr", "Cr", "Cr", "Cr", "Cr", "Cr", "Cr", "Cr", "Cr", "Cr", "Cr", "Cr", "Cr", "Ga", "Ga", "Ga", "Ga", "Ga", "Ga", "Cr", "Cr", "Cr", "Cr", "Cr", "Cr", "Cr", "Cr", "Cr", "Cr", "Cr", "Cr"], "cartesian_positions_angstrom": [[2.404, 8.725, -15.468], [4.988, 5.084, -15.482], [7.548, 4.168, -15.472], [4.976, 7.804, -15.461], [7.545, 1.446, -15.453], [2.406, 0.537, -15.445], [6.926, 6.441, -14.671], [1.779, 2.816, -14.64], [3.044, 6.471, -14.642], [4.313, 10.052, -14.59], [0.486, 10.053, -14.573], [5.634, 2.812, -14.591], [3.706, 4.183, -13.817], [6.239, 0.527, -13.808], [1.191, 5.118, -13.802], [6.231, 8.687, -13.771], [3.707, 1.446, -13.766], [1.088, 7.775, -13.713], [4.984, 6.441, -13.096], [6.307, 4.66, -13.02], [1.164, 1.019, -12.978], [7.581, 2.854, -12.985], [2.398, 10.088, -12.937], [3.661, 8.243, -12.945], [2.455, 3.26, -12.25], [7.459, 6.845, -12.196], [7.496, 9.627, -12.126], [4.97, 10.473, -12.144], [2.55, 6.078, -12.122], [4.991, 2.346, -12.101], [4.382, 4.598, -11.522], [6.908, 1.017, -11.565], [0.694, 4.688, -11.546], [5.58, 8.202, -11.434], [3.076, 1.036, -11.438], [1.619, 8.286, -11.42], [6.508, 3.447, -10.708], [3.421, 9.56, -10.618], [1.053, 2.261, -10.644], [1.143, 10.679, -10.527], [6.481, 10.251, -9.91], [5.056, 1.343, -9.768], [1.756, 6.682, -9.638], [3.827, 5.587, -9.505], [5.723, 6.935, -9.457], [7.486, 5.365, -9.406], [2.78, 0.682, -8.96], [0.119, 9.684, -7.889], [3.751, 9.601, -7.788], [5.719, 2.644, -7.779], [2.038, 2.626, -7.684], [1.897, 8.136, -7.745], [3.86, 4.093, -7.68], [5.819, 8.37, -7.65], [7.704, 3.907, -7.605], [5.791, 6.847, -5.793], [5.742, 1.343, -5.8], [1.91, 6.799, -5.788], [1.944, 1.354, -5.722], [0.011, 0.025, -5.828], [-0.0, 5.413, -5.772], [3.833, -0.033, -5.754], [3.863, 5.473, -5.771], [0.0, 9.519, -3.846], [0.0, 4.08, -3.846], [3.846, 9.519, -3.846], [3.846, 4.08, -3.846], [1.923, 2.72, -3.846], [1.923, 8.159, -3.846], [5.77, 2.72, -3.846], [5.77, 8.159, -3.846], [1.923, 1.36, -1.923], [1.923, 6.8, -1.923], [5.77, 1.36, -1.923], [5.77, 6.8, -1.923], [3.846, 5.44, -1.923], [3.846, 0.0, -1.923], [0.0, 5.44, -1.923], [0.0, 0.0, -1.923], [3.846, 4.08, 0.0], [3.846, 9.519, 0.0], [0.0, 4.08, 0.0], [0.0, 9.519, 0.0], [5.77, 8.159, 0.0], [5.77, 2.72, 0.0], [1.923, 8.159, 0.0], [1.923, 2.72, 0.0], [5.77, 6.8, 1.923], [5.77, 1.36, 1.923], [1.923, 6.8, 1.923], [1.923, 1.36, 1.923], [0.0, 0.0, 1.923], [0.0, 5.44, 1.923], [3.846, 0.0, 1.923], [3.846, 5.44, 1.923], [0.0, 9.519, 3.846], [0.0, 4.08, 3.846], [3.846, 9.519, 3.846], [3.846, 4.08, 3.846], [1.923, 2.72, 3.846], [1.923, 8.159, 3.846], [5.77, 2.72, 3.846], [5.77, 8.159, 3.846], [1.932, 1.392, 5.751], [1.902, 6.767, 5.772], [5.754, 1.339, 5.83], [5.769, 6.828, 5.772], [3.857, 5.445, 5.784], [3.824, 0.009, 5.716], [-0.025, 5.388, 5.797], [0.022, 0.018, 5.798], [5.761, 8.34, 7.604], [7.633, 3.862, 7.659], [1.912, 8.149, 7.678], [3.87, 4.105, 7.734], [0.054, 9.602, 7.781], [5.634, 2.543, 7.904], [3.732, 9.62, 7.679], [2.018, 2.64, 7.779], [3.002, 0.692, 8.952], [5.986, 6.882, 9.401], [7.748, 5.307, 9.458], [1.956, 6.649, 9.5], [4.028, 5.554, 9.627], [0.733, 0.018, 9.767], [7.016, 2.0, 9.912], [4.737, 9.979, 10.636], [2.364, 2.687, 10.611], [4.65, 1.562, 10.507], [6.969, 8.795, 10.707], [2.714, 0.328, 11.429], [4.174, 3.949, 11.416], [7.905, 4.04, 11.434], [5.097, 7.546, 11.544], [6.575, 0.344, 11.561], [1.407, 7.638, 11.517], [3.24, 6.155, 12.112], [0.821, 1.764, 12.146], [0.8, 9.892, 12.091], [5.989, 2.61, 12.121], [6.028, 5.389, 12.199], [3.333, 8.977, 12.241], [2.133, 3.989, 12.943], [3.391, 2.146, 12.932], [5.901, 9.38, 12.979], [4.628, 0.334, 12.975], [7.18, 7.571, 13.018], [0.807, 5.793, 13.095], [4.703, 4.458, 13.713], [2.087, 10.789, 13.759], [7.254, 3.546, 13.77], [4.601, 7.118, 13.799], [7.248, 0.827, 13.803], [2.087, 8.05, 13.812], [1.479, 2.181, 14.59], [5.306, 2.18, 14.569], [7.851, 9.421, 14.587], [2.749, 5.763, 14.64], [4.014, 9.418, 14.636], [6.558, 5.792, 14.671], [5.94, 10.788, 15.451], [0.815, 4.429, 15.46], [3.385, 0.816, 15.443], [5.935, 8.065, 15.47], [0.804, 7.149, 15.478], [3.388, 3.51, 15.465], [2.078, 9.423, 16.252], [4.646, 5.793, 16.272], [7.228, 2.166, 16.236], [0.816, 0.355, 16.237], [3.368, 7.6, 16.265], [5.944, 3.958, 16.258], [2.106, 2.626, 17.033], [4.66, 9.871, 17.054], [7.227, 6.251, 17.072], [4.668, 1.716, 17.033], [7.222, 8.964, 17.046], [2.095, 5.345, 17.07], [2.74, 0.357, 17.882], [5.298, 7.604, 17.905], [7.866, 3.98, 17.894], [6.587, 0.35, 17.881], [1.452, 7.611, 17.907], [4.019, 3.98, 17.894], [0.817, 9.876, 18.741], [3.37, 6.244, 18.755], [5.943, 2.616, 18.717], [0.813, 1.71, 18.715], [3.38, 8.97, 18.732], [5.934, 5.335, 18.754], [7.222, 7.604, 19.552], [2.094, 4.0, 19.531], [4.669, 0.36, 19.523], [5.96, 9.416, 19.536], [0.809, 5.793, 19.554], [3.391, 2.166, 19.517]]}, "structure_relaxed_in_r2scan": {"lattice_angstrom": [[7.693, 0.0, 0.0], [0.0, 10.879, 0.0], [2.258, -4.277, 35.863]], "species": ["Cr", "Cr", "Cr", "Cr", "Cr", "Cr", "Ga", "Ga", "Ga", "Ga", "Ga", "Ga", "Cr", "Cr", "Cr", "Cr", "Cr", "Cr", "Cr", "Cr", "Cr", "Cr", "Cr", "Cr", "Cr", "Cr", "Cr", "Cr", "Cr", "Cr", "Si", "Si", "Si", "Si", "Si", "Si", "Si", "Si", "Si", "Cr", "Si", "Si", "Si", "Si", "Si", "Si", "Si", "Si", "Si", "Si", "Si", "Si", "Si", "Si", "Si", "Si", "Si", "Si", "Si", "Si", "Si", "Si", "Si", "Si", "Si", "Si", "Si", "Si", "Si", "Si", "Si", "Si", "Si", "Si", "Si", "Si", "Si", "Si", "Si", "Si", "Si", "Si", "Si", "Si", "Si", "Si", "Si", "Si", "Si", "Si", "Si", "Si", "Si", "Si", "Si", "Si", "Si", "Si", "Si", "Si", "Si", "Si", "Si", "Si", "Si", "Si", "Si", "Si", "Si", "Si", "Si", "Si", "Si", "Si", "Si", "Si", "Si", "Si", "Si", "Si", "Si", "Si", "Si", "Si", "Si", "Si", "Si", "Si", "Cr", "Si", "Si", "Si", "Si", "Si", "Si", "Si", "Cr", "Cr", "Cr", "Cr", "Cr", "Cr", "Cr", "Cr", "Cr", "Cr", "Cr", "Cr", "Cr", "Cr", "Cr", "Cr", "Cr", "Cr", "Ga", "Ga", "Ga", "Ga", "Ga", "Ga", "Cr", "Cr", "Cr", "Cr", "Cr", "Cr", "Cr", "Cr", "Cr", "Cr", "Cr", "Cr", "Cr", "Cr", "Cr", "Cr", "Cr", "Cr", "Ga", "Ga", "Ga", "Ga", "Ga", "Ga", "Cr", "Cr", "Cr", "Cr", "Cr", "Cr", "Cr", "Cr", "Cr", "Cr", "Cr", "Cr"], "cartesian_positions_angstrom": [[2.39, 8.722, -15.502], [4.987, 5.089, -15.512], [7.541, 4.166, -15.515], [4.966, 7.794, -15.5], [7.554, 1.458, -15.481], [2.379, 0.543, -15.478], [6.927, 6.448, -14.703], [1.782, 2.83, -14.648], [3.043, 6.459, -14.673], [4.3, 10.047, -14.65], [0.461, 10.05, -14.61], [5.62, 2.818, -14.613], [3.7, 4.186, -13.837], [6.216, 0.532, -13.856], [1.185, 5.124, -13.819], [6.22, 8.692, -13.823], [3.696, 1.436, -13.815], [1.104, 7.78, -13.747], [4.984, 6.458, -13.114], [6.304, 4.663, -13.054], [1.154, 1.018, -13.016], [7.569, 2.878, -13.004], [2.385, 10.077, -12.984], [3.662, 8.229, -12.983], [2.443, 3.27, -12.232], [7.422, 6.866, -12.258], [7.45, 9.618, -12.149], [4.955, 10.437, -12.224], [2.53, 6.08, -12.135], [4.976, 2.318, -12.093], [4.393, 4.605, -11.547], [6.904, 1.001, -11.609], [0.65, 4.712, -11.56], [5.565, 8.183, -11.435], [3.072, 1.022, -11.464], [1.606, 8.284, -11.429], [6.497, 3.402, -10.689], [3.414, 9.549, -10.658], [1.035, 2.246, -10.652], [1.13, 10.66, -10.518], [6.472, 10.232, -9.944], [5.027, 1.288, -9.766], [1.771, 6.729, -9.594], [3.815, 5.57, -9.507], [5.701, 6.944, -9.443], [7.507, 5.404, -9.402], [2.78, 0.628, -8.938], [0.147, 9.684, -7.896], [3.778, 9.604, -7.737], [5.72, 2.64, -7.794], [2.04, 2.616, -7.703], [1.935, 8.149, -7.698], [3.858, 4.089, -7.668], [5.844, 8.374, -7.625], [7.706, 3.912, -7.619], [5.805, 6.84, -5.785], [5.755, 1.35, -5.796], [1.921, 6.79, -5.775], [1.943, 1.363, -5.72], [0.018, 0.016, -5.827], [0.012, 5.404, -5.77], [3.841, -0.014, -5.736], [3.872, 5.473, -5.767], [0.0, 9.519, -3.846], [0.0, 4.08, -3.846], [3.846, 9.519, -3.846], [3.846, 4.08, -3.846], [1.923, 2.72, -3.846], [1.923, 8.159, -3.846], [5.77, 2.72, -3.846], [5.77, 8.159, -3.846], [1.923, 1.36, -1.923], [1.923, 6.8, -1.923], [5.77, 1.36, -1.923], [5.77, 6.8, -1.923], [3.846, 5.44, -1.923], [3.846, 0.0, -1.923], [0.0, 5.44, -1.923], [0.0, 0.0, -1.923], [3.846, 4.08, 0.0], [3.846, 9.519, 0.0], [0.0, 4.08, 0.0], [0.0, 9.519, 0.0], [5.77, 8.159, 0.0], [5.77, 2.72, 0.0], [1.923, 8.159, 0.0], [1.923, 2.72, 0.0], [5.77, 6.8, 1.923], [5.77, 1.36, 1.923], [1.923, 6.8, 1.923], [1.923, 1.36, 1.923], [0.0, 0.0, 1.923], [0.0, 5.44, 1.923], [3.846, 0.0, 1.923], [3.846, 5.44, 1.923], [0.0, 9.519, 3.846], [0.0, 4.08, 3.846], [3.846, 9.519, 3.846], [3.846, 4.08, 3.846], [1.923, 2.72, 3.846], [1.923, 8.159, 3.846], [5.77, 2.72, 3.846], [5.77, 8.159, 3.846], [1.929, 1.373, 5.735], [1.897, 6.765, 5.765], [5.752, 1.345, 5.828], [5.758, 6.835, 5.767], [3.849, 5.45, 5.771], [3.828, -0.002, 5.717], [-0.036, 5.397, 5.786], [0.014, 0.01, 5.795], [5.763, 8.329, 7.613], [7.614, 3.857, 7.625], [1.917, 8.151, 7.664], [3.837, 4.088, 7.689], [0.056, 9.601, 7.793], [5.614, 2.545, 7.904], [3.736, 9.623, 7.698], [1.991, 2.636, 7.734], [3.009, 0.735, 8.927], [5.965, 6.832, 9.391], [7.772, 5.293, 9.435], [1.966, 6.664, 9.496], [4.01, 5.508, 9.58], [0.766, 0.076, 9.761], [7.021, 2.014, 9.936], [4.759, 9.994, 10.638], [2.379, 2.689, 10.642], [4.67, 1.578, 10.499], [6.99, 8.834, 10.677], [2.723, 0.338, 11.448], [4.188, 3.954, 11.413], [7.922, 4.054, 11.424], [5.142, 7.526, 11.546], [6.583, 0.359, 11.593], [1.398, 7.634, 11.534], [3.258, 6.154, 12.118], [0.84, 1.799, 12.209], [0.818, 9.92, 12.08], [6.036, 2.62, 12.135], [6.066, 5.373, 12.243], [3.35, 8.967, 12.216], [2.132, 4.007, 12.969], [3.409, 2.16, 12.968], [5.917, 9.36, 12.988], [4.64, 0.34, 13.0], [7.181, 7.574, 13.039], [0.81, 5.779, 13.1], [4.689, 4.457, 13.732], [2.097, 10.8, 13.798], [7.267, 3.544, 13.808], [4.609, 7.112, 13.802], [7.27, 0.825, 13.84], [2.093, 8.05, 13.82], [1.493, 2.19, 14.633], [5.331, 2.187, 14.593], [7.866, 9.419, 14.596], [2.751, 5.778, 14.657], [4.011, 9.406, 14.631], [6.56, 5.789, 14.686], [5.931, 10.779, 15.463], [0.828, 4.442, 15.482], [3.414, 0.814, 15.46], [5.944, 8.07, 15.496], [0.806, 7.148, 15.494], [3.403, 3.515, 15.484], [2.088, 9.426, 16.265], [4.656, 5.792, 16.281], [7.237, 2.164, 16.264], [0.826, 0.349, 16.256], [3.378, 7.611, 16.276], [5.95, 3.964, 16.283], [2.108, 2.626, 17.06], [4.658, 9.864, 17.073], [7.231, 6.25, 17.088], [4.681, 1.719, 17.057], [7.232, 8.962, 17.057], [2.1, 5.346, 17.094], [2.749, 0.361, 17.907], [5.302, 7.599, 17.936], [7.871, 3.98, 17.922], [6.59, 0.344, 17.907], [1.46, 7.616, 17.935], [4.026, 3.98, 17.921], [0.819, 9.878, 18.786], [3.37, 6.242, 18.786], [5.95, 2.613, 18.749], [0.819, 1.71, 18.756], [3.392, 8.974, 18.77], [5.942, 5.334, 18.783], [7.224, 7.611, 19.587], [2.102, 3.995, 19.559], [4.674, 0.349, 19.567], [5.962, 9.414, 19.579], [0.814, 5.796, 19.579], [3.395, 2.167, 19.562]]}}, {"contact_face": "(110)", "contact_strains_percent": [3.5, 3.5], "area_angstrom2": 62.8, "formula": "Cr49Ga13Si77", "electron_barrier_eV": 0.55, "hole_barrier_eV": 0.57, "interface_energy_J_per_m2": 0.97, "rough_electron_barriers_at_the_semiconductors_upper_and_lower_faces_from_the_field_in_its_middle_eV": [0.6, 0.5], "depth_of_the_deepest_atom_whose_bonding_differs_from_the_bulks_angstrom": 3.9, "k_mesh": [4, 4, 1], "largest_force_eV_per_angstrom": 0.063, "relaxation_settled": true, "thickest_mixed_layer_angstrom": 2.3, "contact_atoms": 62, "contact_atoms_over_3.6_angstrom_from_the_semiconductors": 34, "structure_from_the_learned_potential": {"lattice_angstrom": [[3.846, 5.44, 0.0], [-7.693, 5.44, 0.0], [1.029, -2.326, 35.3]], "species": ["Cr", "Cr", "Cr", "Cr", "Ga", "Ga", "Ga", "Ga", "Cr", "Cr", "Cr", "Cr", "Cr", "Cr", "Cr", "Cr", "Si", "Si", "Cr", "Cr", "Si", "Si", "Si", "Si", "Si", "Cr", "Si", "Cr", "Si", "Si", "Si", "Si", "Si", "Si", "Si", "Si", "Si", "Si", "Si", "Si", "Si", "Si", "Si", "Si", "Si", "Si", "Si", "Si", "Si", "Si", "Si", "Si", "Si", "Si", "Si", "Si", "Si", "Si", "Si", "Si", "Si", "Si", "Si", "Si", "Si", "Si", "Si", "Si", "Si", "Si", "Si", "Si", "Si", "Si", "Si", "Si", "Si", "Si", "Si", "Si", "Si", "Si", "Si", "Si", "Si", "Si", "Si", "Si", "Ga", "Si", "Si", "Si", "Si", "Si", "Cr", "Si", "Si", "Si", "Si", "Cr", "Cr", "Cr", "Cr", "Cr", "Cr", "Cr", "Cr", "Cr", "Cr", "Cr", "Cr", "Ga", "Ga", "Ga", "Ga", "Cr", "Cr", "Cr", "Cr", "Cr", "Cr", "Cr", "Cr", "Cr", "Cr", "Cr", "Cr", "Ga", "Ga", "Ga", "Ga", "Cr", "Cr", "Cr", "Cr", "Cr", "Cr", "Cr", "Cr"], "cartesian_positions_angstrom": [[-3.285, 8.436, -14.721], [-0.458, 8.427, -14.717], [0.493, 5.713, -14.728], [3.466, 5.73, -14.731], [1.994, 3.688, -14.14], [-1.88, 2.301, -14.062], [-1.898, 6.392, -13.921], [-5.707, 5.018, -13.909], [-4.322, 7.046, -13.229], [-3.302, 4.372, -13.191], [-0.401, 4.358, -13.181], [0.528, 1.609, -13.138], [0.044, 7.081, -12.45], [1.973, 5.697, -12.487], [-3.821, 9.798, -12.452], [-1.843, 8.427, -12.295], [1.61, 3.251, -11.849], [-1.476, 2.892, -11.728], [-2.314, 5.771, -11.462], [-5.248, 5.553, -11.436], [-3.853, 7.668, -11.015], [-3.646, 3.637, -10.935], [0.112, 5.135, -10.955], [-0.176, 0.852, -10.814], [-2.789, 9.631, -10.151], [1.413, 7.046, -10.111], [-1.095, 7.176, -9.978], [2.517, 4.209, -9.961], [-5.921, 7.229, -9.746], [-3.702, 5.568, -9.516], [-2.057, 2.631, -7.938], [0.854, 5.42, -8.704], [-1.865, 8.195, -7.842], [-3.859, 9.52, -7.828], [-0.163, 3.917, -7.375], [1.866, 2.743, -7.647], [-3.827, 4.16, -7.61], [-1.906, 6.856, -5.826], [-5.75, 6.762, -5.757], [-1.936, 1.397, -5.852], [-3.808, 5.481, -5.717], [-0.013, -0.007, -5.845], [-0.018, 5.478, -5.665], [-3.846, 4.08, -3.846], [-3.846, 9.519, -3.846], [0.0, 4.08, -3.846], [-1.923, 8.159, -3.846], [1.923, 2.72, -3.846], [-1.923, 2.72, -3.846], [-1.923, 6.8, -1.923], [-5.77, 6.8, -1.923], [-1.923, 1.36, -1.923], [-3.846, 5.44, -1.923], [0.0, 0.0, -1.923], [0.0, 5.44, -1.923], [-3.846, 4.08, 0.0], [-3.846, 9.519, 0.0], [0.0, 4.08, 0.0], [-1.923, 8.159, 0.0], [1.923, 2.72, 0.0], [-1.923, 2.72, 0.0], [-1.923, 6.8, 1.923], [-5.77, 6.8, 1.923], [-1.923, 1.36, 1.923], [-3.846, 5.44, 1.923], [0.0, 0.0, 1.923], [0.0, 5.44, 1.923], [-3.846, 4.08, 3.846], [-3.846, 9.519, 3.846], [0.0, 4.08, 3.846], [-1.923, 8.159, 3.846], [1.923, 2.72, 3.846], [-1.923, 2.72, 3.846], [-1.911, 6.814, 5.835], [-5.781, 6.798, 5.761], [-1.938, 1.362, 5.774], [-3.847, 5.452, 5.772], [-0.003, 0.023, 5.69], [-0.01, 5.426, 5.828], [-3.842, 9.396, 7.458], [-1.92, 2.764, 7.673], [-3.846, 4.112, 7.705], [1.868, 2.698, 7.689], [0.008, 4.116, 7.821], [-1.895, 8.13, 7.842], [3.734, 5.36, 9.232], [1.858, 6.812, 9.562], [-3.811, 5.452, 9.654], [-5.779, 6.882, 9.779], [-0.073, 5.368, 9.93], [-1.852, 6.867, 9.97], [-4.594, 9.095, 10.758], [-1.296, 3.013, 11.247], [-4.137, 3.765, 11.268], [-0.245, 0.724, 11.367], [1.072, 6.63, 12.04], [1.101, 2.72, 12.055], [-2.671, 9.639, 12.099], [-2.707, 5.576, 12.098], [-0.355, 4.745, 12.482], [-1.313, 7.52, 12.472], [-4.143, 7.597, 12.679], [2.567, 4.811, 12.761], [-2.729, 3.378, 13.348], [-0.847, 2.014, 13.512], [-6.569, 6.144, 13.551], [-4.633, 4.833, 13.525], [-3.262, 8.797, 14.246], [0.602, 6.101, 14.306], [-2.238, 6.157, 14.316], [1.548, 3.384, 14.341], [-0.817, 8.178, 14.965], [-0.856, 4.086, 14.989], [-4.657, 6.824, 15.074], [3.038, 5.431, 15.105], [-3.236, 4.755, 15.78], [-2.288, 2.043, 15.794], [0.603, 2.06, 15.806], [-6.07, 4.781, 15.836], [-2.719, 7.477, 16.611], [1.071, 4.749, 16.616], [-4.69, 8.836, 16.639], [-0.831, 6.128, 16.598], [-0.359, 0.673, 17.463], [-4.206, 3.382, 17.417], [-5.17, 6.09, 17.424], [-1.312, 3.403, 17.428], [1.084, 2.707, 18.187], [-2.761, 5.425, 18.184], [-2.752, 9.511, 18.182], [1.085, 6.8, 18.194], [2.517, 4.747, 18.896], [-1.31, 7.476, 18.949], [-4.177, 7.494, 18.878], [-0.366, 4.745, 18.956], [-4.678, 4.7, 19.757], [-0.829, 2.046, 19.76], [-6.629, 6.11, 19.733], [-2.775, 3.389, 19.781]]}, "structure_relaxed_in_r2scan": {"lattice_angstrom": [[3.846, 5.44, 0.0], [-7.693, 5.44, 0.0], [1.165, -2.231, 35.317]], "species": ["Cr", "Cr", "Cr", "Cr", "Ga", "Ga", "Ga", "Ga", "Cr", "Cr", "Cr", "Cr", "Cr", "Cr", "Cr", "Cr", "Si", "Si", "Cr", "Cr", "Si", "Si", "Si", "Si", "Si", "Cr", "Si", "Cr", "Si", "Si", "Si", "Si", "Si", "Si", "Si", "Si", "Si", "Si", "Si", "Si", "Si", "Si", "Si", "Si", "Si", "Si", "Si", "Si", "Si", "Si", "Si", "Si", "Si", "Si", "Si", "Si", "Si", "Si", "Si", "Si", "Si", "Si", "Si", "Si", "Si", "Si", "Si", "Si", "Si", "Si", "Si", "Si", "Si", "Si", "Si", "Si", "Si", "Si", "Si", "Si", "Si", "Si", "Si", "Si", "Si", "Si", "Si", "Si", "Ga", "Si", "Si", "Si", "Si", "Si", "Cr", "Si", "Si", "Si", "Si", "Cr", "Cr", "Cr", "Cr", "Cr", "Cr", "Cr", "Cr", "Cr", "Cr", "Cr", "Cr", "Ga", "Ga", "Ga", "Ga", "Cr", "Cr", "Cr", "Cr", "Cr", "Cr", "Cr", "Cr", "Cr", "Cr", "Cr", "Cr", "Ga", "Ga", "Ga", "Ga", "Cr", "Cr", "Cr", "Cr", "Cr", "Cr", "Cr", "Cr"], "cartesian_positions_angstrom": [[-3.36, 8.416, -14.706], [-0.547, 8.37, -14.698], [0.413, 5.718, -14.735], [3.354, 5.666, -14.735], [1.883, 3.651, -14.114], [-1.94, 2.281, -14.054], [-1.996, 6.353, -13.896], [-5.782, 4.982, -13.923], [-4.43, 7.036, -13.248], [-3.374, 4.313, -13.17], [-0.476, 4.333, -13.145], [0.465, 1.575, -13.14], [-0.028, 7.076, -12.44], [1.894, 5.654, -12.475], [-3.905, 9.747, -12.448], [-1.893, 8.413, -12.265], [1.5, 3.207, -11.777], [-1.514, 2.797, -11.718], [-2.448, 5.767, -11.455], [-5.396, 5.574, -11.453], [-3.903, 7.644, -11.042], [-3.661, 3.609, -10.877], [-0.06, 5.148, -10.967], [-0.218, 0.791, -10.834], [-2.804, 9.589, -10.168], [1.367, 6.938, -10.108], [-1.173, 7.157, -9.996], [2.56, 4.11, -9.89], [-5.818, 7.112, -9.672], [-3.788, 5.604, -9.469], [-2.112, 2.544, -7.929], [0.773, 5.284, -8.763], [-1.874, 8.151, -7.814], [-3.821, 9.506, -7.808], [-0.26, 3.878, -7.361], [1.804, 2.772, -7.644], [-3.832, 4.115, -7.626], [-1.914, 6.828, -5.803], [-5.744, 6.77, -5.757], [-1.948, 1.384, -5.837], [-3.818, 5.455, -5.737], [-0.02, -0.005, -5.838], [-0.024, 5.459, -5.674], [-3.846, 4.08, -3.846], [-3.846, 9.519, -3.846], [0.0, 4.08, -3.846], [-1.923, 8.159, -3.846], [1.923, 2.72, -3.846], [-1.923, 2.72, -3.846], [-1.923, 6.8, -1.923], [-5.77, 6.8, -1.923], [-1.923, 1.36, -1.923], [-3.846, 5.44, -1.923], [0.0, 0.0, -1.923], [0.0, 5.44, -1.923], [-3.846, 4.08, 0.0], [-3.846, 9.519, 0.0], [0.0, 4.08, 0.0], [-1.923, 8.159, 0.0], [1.923, 2.72, 0.0], [-1.923, 2.72, 0.0], [-1.923, 6.8, 1.923], [-5.77, 6.8, 1.923], [-1.923, 1.36, 1.923], [-3.846, 5.44, 1.923], [0.0, 0.0, 1.923], [0.0, 5.44, 1.923], [-3.846, 4.08, 3.846], [-3.846, 9.519, 3.846], [0.0, 4.08, 3.846], [-1.923, 8.159, 3.846], [1.923, 2.72, 3.846], [-1.923, 2.72, 3.846], [-1.911, 6.817, 5.835], [-5.786, 6.8, 5.757], [-1.945, 1.355, 5.767], [-3.85, 5.46, 5.755], [-0.008, 0.022, 5.69], [-0.014, 5.417, 5.83], [-3.848, 9.395, 7.462], [-1.925, 2.756, 7.657], [-3.84, 4.118, 7.678], [1.873, 2.69, 7.689], [0.002, 4.105, 7.826], [-1.89, 8.137, 7.838], [3.676, 5.416, 9.195], [1.818, 6.845, 9.588], [-3.761, 5.446, 9.635], [-5.718, 6.895, 9.801], [-0.066, 5.33, 9.942], [-1.802, 6.866, 9.962], [-4.574, 9.136, 10.776], [-1.209, 3.068, 11.242], [-4.022, 3.78, 11.277], [-0.19, 0.756, 11.3], [1.155, 6.675, 12.042], [1.145, 2.762, 12.051], [-2.637, 9.719, 12.111], [-2.671, 5.669, 12.132], [-0.284, 4.784, 12.493], [-1.295, 7.608, 12.461], [-4.137, 7.645, 12.718], [2.578, 4.816, 12.792], [-2.667, 3.448, 13.326], [-0.776, 2.067, 13.508], [-6.528, 6.206, 13.571], [-4.57, 4.895, 13.516], [-3.217, 8.846, 14.259], [0.648, 6.145, 14.309], [-2.188, 6.227, 14.352], [1.584, 3.434, 14.337], [-0.755, 8.234, 14.963], [-0.815, 4.14, 14.999], [-4.618, 6.881, 15.099], [3.075, 5.481, 15.111], [-3.19, 4.797, 15.803], [-2.234, 2.104, 15.82], [0.616, 2.092, 15.834], [-6.02, 4.851, 15.841], [-2.672, 7.536, 16.599], [1.111, 4.821, 16.605], [-4.639, 8.89, 16.65], [-0.785, 6.184, 16.591], [-0.31, 0.755, 17.464], [-4.142, 3.439, 17.416], [-5.133, 6.145, 17.435], [-1.278, 3.448, 17.433], [1.128, 2.773, 18.202], [-2.711, 5.497, 18.203], [-2.699, 9.578, 18.195], [1.121, 6.836, 18.218], [2.567, 4.784, 18.941], [-1.273, 7.545, 18.977], [-4.128, 7.577, 18.916], [-0.32, 4.793, 18.998], [-4.627, 4.77, 19.785], [-0.799, 2.118, 19.785], [-6.573, 6.169, 19.758], [-2.718, 3.45, 19.791]]}}], "notes_on_the_results": {"notes": ["in 1 of its 2 cells the two crystals have mixed, so the interface isn't abrupt: the barrier there is that of the mixed layer found, and not of the contact's own crystal and face, and the interface energy includes the heat of that reaction, as far as this thin cell and short search let it go", "the search could add or remove atoms at the chemical potentials given, as if from a reservoir, and the interface energy includes what that gained; had the two crystals been their only source, with pure elements left over, the same cells would give 1.11 J/m², or less if those elements reacted in turn"]}, "run_times": ["structure search with the learned potential PET-MAD, 2 runs (139 to 196 atoms): 971 to 983 s each on 16 vCPUs (AMD EPYC).", "r²SCAN relaxation in our DFT code, 2 runs (139 to 196 atoms): 186 to 301 s each on 16 vCPUs (AMD EPYC, Intel Xeon).", "r²SCAN single point in our DFT code (196 atoms): 2,229 s on 16 vCPUs (AMD EPYC).", "r²SCAN single point in our DFT code (139 atoms): 117 s on 16 vCPUs (Intel Xeon)."]}